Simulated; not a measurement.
{"formula": "PtZn3", "space_group": "Pmmn", "property": "orbital make-up of the electronic states", "method": {"name": "r²SCAN, with Löwdin's projections of the states", "program": "our DFT code", "known_error": "In our tests on 61 crystals, our DFT code and VASP agreed within 0.05 eV on a centre and 1 point on a share nine times in ten, but another choice of orbitals often changes a share by 10 to 60% of itself, and typically moves a centre by 0.1 eV, or by 0.3 for an early metal's d and 0.7 for a metal's p."}, "notes": ["Our DFT code projects the states on free atoms' orbitals, made orthogonal by Löwdin's method, and our own script averages over energy, so counts and shares are approximate.", "A shell's centre is the mean energy of the middle 80% of its filled states, over all its element's atoms, and its marks are the means around their 10% and 90% points. Its count includes its share of the bonds, so a formally empty shell has one too.", "In our tests against measurement (in arXiv:1505.05245 and arXiv:2007.11150), r²SCAN put the d states of Zn and Cd 1.6 to 3.2 eV too high.", "Energies are from the Fermi level, and states are counted down to −12 eV, or −17 for Zn 3d. A shell may have gaps between its marks, so its centre is a mean and needn't be a level. Weight in a distant band can pull a mark far out, and the centre too.", "Densities of states are of both spins, and are converged to about 5%, except beside narrow peaks and in dips. Those at the Fermi level are averaged over about 0.1 eV, so beside a steep edge they take in its tail.", "These states are calculated without spin–orbit coupling, which would split Pt 5d."], "caution": "Some of these results are doubtful; see the notes after them.", "values": {"filled_shells": {"Pt 5d": {"electrons_per_atom": 9.4, "centre_eV": -3.77, "lower_mark_eV": -6.4, "upper_mark_eV": -2.3}, "Zn 3d": {"electrons_per_atom": 10.0, "centre_eV": -7.81, "lower_mark_eV": -8.4, "upper_mark_eV": -7.1}}, "states_at_the_fermi_level_per_eV_per_atom": 0.27, "mean_states_per_eV_per_atom_in_ranges_from_the_fermi_level": {"−1.5 to 0 eV": 0.29, "−0.3 to 0 eV": 0.26, "0 to 0.3 eV": 0.27, "0 to 1.5 eV": 0.25}, "shares_at_the_fermi_level_percent": {"Pt 5d": 20, "Zn 3d": 2, "the rest": 78}, "states_at_the_fermi_level_per_eV_per_atom_of_its_element": {"Pt 5d": 0.21, "Zn 3d": 0.007}}, "structure": {"origin_choice": 2, "cell": {"a": 4.372, "b": 5.333, "c": 4.813}, "sites": [["Pt", "2a", 0.25, 0.25, 0.1759], ["Zn", "2b", 0.25, 0.75, 0.139], ["Zn", "4e", 0.25, 0.0057, 0.6636]], "relaxed_in": "r²SCAN", "starting_structure": "a calculated one from the Alexandria database"}, "ground_state": {"method": "r²SCAN", "program": "our DFT code", "energy_above_hull_meV_per_atom": 16, "magnetic_order": "none"}, "notes_on_the_results": {"notes": ["Within 1.5 eV of the Fermi level the density of states, per eV and atom and averaged over about 0.1 eV, is highest (0.31) at −1.10 eV. Within 1.5 eV of the Fermi level it is lowest (0.22) at +0.75 eV.", "The rest of the states lies in shells that aren't named, such as most elements' outer s, or in no orbital, as between the atoms. At the Fermi level it is so large that the named shells are a poor description. Most metals' empty p shells aren't projected on, so their neighbours' counts and shares take in part of that weight.", "The remaining notes are on the crystal's structure and ground state.", "The crystal lies 16 meV per atom above another structure of this formula, one from the Materials Project in space group I4/mmm."]}, "run_times": {"this_property": ["Our DFT code, r²SCAN single point with density of states (8 atoms, 448 k-points, 2,730-point k-mesh for the density of states): 21 s on 16 vCPUs (AMD EPYC)."]}}